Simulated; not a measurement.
{"series": "Guests as interstitials at the coincidence interface of CoAl(110) with Si-terminated 3C-SiC(111)", "what_changes": "the guest", "about": "These values are gathered from the members' own records, and the series may have further members that aren't given here. A pair of members is compared in the methods that have both. The methods disagree on it if two put it in opposite orders, each by more than any stated margin, and it's otherwise too close to tell if one is within that margin. Signs are counted likewise. A percentage is null where the mean size is within the margin. Agreement between methods doesn't show that they're right.", "quantities": [{"quantity": "segregation energy, in eV: the guest's lowest form at the interface less its lowest in the bulk, so negative where it's bound", "methods_and_checks": ["r²SCAN relaxations, from a learned potential's search, with the other methods as single points on those structures, scaled to their own lattices. They're at 0 K, with one guest in a small periodic cell. A guest is kept to its named sort of site, in the bulk too, though it may prefer another. In our tests on 6 cases at interfaces, twice the area moved the lowest segregation energy by 0.04 eV on average (8% of the mean size, and at most 0.11 eV), and the change in the work of separation by 0.07 eV on average (8% of the mean size, and at most 0.18 eV). Harder searches on other potentials found a form over 0.05 eV lower, in the bulk or at the interface, in none of 20 random cases, and on the faces in 4 of 20. None of those tests had a compound wire or SiO2. An added guest in a conducting compound has many forms. Too few measurements could be compared to pass or fail our segregation energies at interfaces. Against the only one, a loosely measured enthalpy at Al's interface with Al₂O₃, r²SCAN bound the guest too weakly, by 57% of the measured size."], "members": [{"member": "H as an interstitial"}, {"member": "B as an interstitial"}, {"member": "C as an interstitial"}, {"member": "O as an interstitial"}, {"member": "F as an interstitial"}]}, {"quantity": "change in the ideal work of separation, in eV for each guest, when the interface is parted into two free faces, with the guest on the face of the wire", "methods_and_checks": ["r²SCAN relaxations, from a learned potential's search, with the other methods as single points on those structures, scaled to their own lattices. They're at 0 K, with one guest in a small periodic cell. A guest is kept to its named sort of site, in the bulk too, though it may prefer another. In our tests on 6 cases at interfaces, twice the area moved the lowest segregation energy by 0.04 eV on average (8% of the mean size, and at most 0.11 eV), and the change in the work of separation by 0.07 eV on average (8% of the mean size, and at most 0.18 eV). Harder searches on other potentials found a form over 0.05 eV lower, in the bulk or at the interface, in none of 20 random cases, and on the faces in 4 of 20. None of those tests had a compound wire or SiO2. An added guest in a conducting compound has many forms. This sort missed its lab check, of the sign of a guest's effect on adhesion. With the guest in the lowest form that counted on either face, r²SCAN (in some cases r²SCAN+rVV10) had the right sign in 12 of 13 cases where it lowers a measured adhesion, and in 6 of 11 where it raises one (3 of 11 before we found values on oxides' faces unsound, and stopped counting them). With the guest kept on the wire's face those were 9 of 13 and 9 of 11. Most of the measurements are loose, and a bare face can be far more reactive than a real one."], "members": [{"member": "H as an interstitial"}, {"member": "B as an interstitial"}, {"member": "C as an interstitial"}, {"member": "O as an interstitial"}, {"member": "F as an interstitial"}]}, {"quantity": "change in the ideal work of separation, in eV for each guest, when the interface is parted into two free faces, with the guest on the face of the other material", "methods_and_checks": ["r²SCAN relaxations, from a learned potential's search, with the other methods as single points on those structures, scaled to their own lattices. They're at 0 K, with one guest in a small periodic cell. A guest is kept to its named sort of site, in the bulk too, though it may prefer another. In our tests on 6 cases at interfaces, twice the area moved the lowest segregation energy by 0.04 eV on average (8% of the mean size, and at most 0.11 eV), and the change in the work of separation by 0.07 eV on average (8% of the mean size, and at most 0.18 eV). Harder searches on other potentials found a form over 0.05 eV lower, in the bulk or at the interface, in none of 20 random cases, and on the faces in 4 of 20. None of those tests had a compound wire or SiO2. An added guest in a conducting compound has many forms. This sort missed its lab check, of the sign of a guest's effect on adhesion. With the guest in the lowest form that counted on either face, r²SCAN (in some cases r²SCAN+rVV10) had the right sign in 12 of 13 cases where it lowers a measured adhesion, and in 6 of 11 where it raises one (3 of 11 before we found values on oxides' faces unsound, and stopped counting them). With the guest kept on the wire's face those were 9 of 13 and 9 of 11. Most of the measurements are loose, and a bare face can be far more reactive than a real one."], "members": [{"member": "H as an interstitial"}, {"member": "B as an interstitial"}, {"member": "C as an interstitial"}, {"member": "O as an interstitial"}, {"member": "F as an interstitial"}]}]}